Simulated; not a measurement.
{"formula": "Y3Fe2Si4", "space_group": "C2/m", "property": "magnetic ground state among collinear orders", "method": {"name": "r²SCAN", "program": "dft", "known_error": "On metals of V to Ni other than oxides and halides in our tests, it told rightly whether a magnet has a net moment or is an antiferromagnet in 82 of 96, made strong magnets' net moments 14% too large on average, and gave moments to 13 of 22 that have no magnetic order. Its competing phases and elements may have used any of our builds. Put on one zero, their energies agreed within 0.13 meV per atom in nine of ten, but about one magnetic run in fifty ended in another state."}, "notes": ["The moments are spins alone, and a site's is that within a sphere whose radius is about 0.4 of its atom's shortest bond.", "A label such as Y2 counts that element's sites, in the structure's order.", "r²SCAN puts the magnetic metals Cr, Fe and Co too low in energy beside many of their compounds, so one that has been made can seem unstable, most of all where that element is among its competing phases.", "Plain r²SCAN's moments in the antiferromagnetic metals that we tested were about right where the measured ones are large, but 1 to 2 μB too high where those are about 2 μB or less. Plain r²SCAN also gives moments, small or large, to many metals that have no magnetic order."], "caution": "Some of these results are doubtful; see the notes after them.", "values": {"magnetic_order": "antiferromagnetic", "kind_of_order_is_decided_in_this_method": true, "net_moment_μB_per_formula_unit": 0.0, "site_moments_μB": {"Y2": [0.05, -0.05], "Fe": [2.09, -2.09]}, "list_of_orders": [{"order": "the ground state's order (spins opposed in half of the Fe–Fe pairs at 3.21 Å, none at 5.11 Å, half at 5.62 Å, none at 5.67 Å and all at 6.38 Å)", "energy_meV_per_magnetic_atom": -86}, {"order": "spins opposed in half of the Fe–Fe pairs at 3.21 Å, none at 5.11 Å, half at 5.62 Å, none at 5.67 Å and none at 6.38 Å", "energy_meV_per_magnetic_atom": -83}, {"order": "spins opposed in half of the Fe–Fe pairs at 3.21 Å, none at 5.11 Å, half at 5.62 Å, all at 5.67 Å and all at 6.38 Å", "energy_meV_per_magnetic_atom": -82}, {"order": "spins opposed in half of the Fe–Fe pairs at 3.21 Å, all at 5.11 Å, half at 5.62 Å, none at 5.67 Å and none at 6.38 Å", "energy_meV_per_magnetic_atom": -73}, {"order": "spins opposed in all of the Fe–Fe pairs at 3.21 Å, all at 5.11 Å, none at 5.62 Å, none at 5.67 Å and all at 6.38 Å", "energy_meV_per_magnetic_atom": -24}, {"order": "parallel spins", "energy_meV_per_magnetic_atom": 0}]}, "structure": {"cell": {"a": 10.547, "b": 4.089, "c": 7.991, "beta": 107.6}, "sites": [["Y", "2a", 0, 0, 0], ["Y", "4i", 0.3783, 0, 0.3079], ["Fe", "4i", 0.3159, 0, 0.6491], ["Si", "4i", 0.1055, 0, 0.4095], ["Si", "4i", 0.2809, 0, 0.9252]], "relaxed_in": "r²SCAN", "starting_structure": "a calculated one from the Alexandria database"}, "ground_state": {"method": "r²SCAN", "program": "dft", "energy_above_hull_meV_per_atom": 66}, "notes_on_the_results": {"notes": ["By their coarse meshes of k-points, the list's energies can be several meV off.", "Spins are opposed in half of the Fe–Fe pairs at 3.13 Å and in all at 4.09 Å. The spins form (110) layers 1.4 to 2.4 Å apart, two up and two down.", "This is the lowest state found from 19 collinear starts. The list's distances and energies, per Fe, are from rougher runs with fewer k-points, on the structure relaxed from parallel spins. With the two compared states relaxed and with the full k-points, this state lies 106 meV per Fe below parallel spins. The list leaves out further states, from −69 up.", "In its magnetic order, a distortion shifts atoms by up to 0.03 Å, which is averaged out in the structure that is given."]}}